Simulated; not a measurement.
{"formula": "Zr3Ti2Al4", "space_group": "C2/m", "property": "altermagnetism and spin splitting", "method": {"name": "r²SCAN", "program": "dft", "known_error": "Its classing of a given order agreed with a second analysis for all 137 antiferromagnets in our tests, so it is as sure as the calculated order and structure."}, "caution": "The crystal's structure or ground state is in some doubt; see the notes after the results.", "structure": {"cell": {"a": 10.275, "b": 4.504, "c": 8.54, "beta": 121.24}, "sites": [["Zr", "2a", 0, 0, 0], ["Zr", "4i", 0.3406, 0, 0.3249], ["Ti", "4i", 0.3538, 0, 0.6837], ["Al", "4i", 0.0476, 0, 0.3818], ["Al", "4i", 0.2929, 0, 0.9553]], "relaxed_in": "r²SCAN", "starting_structure": "a calculated one from the Alexandria database"}, "values": {"is_altermagnet": false, "largest_spin_moment_within_a_sphere_μB": 0.59}, "ground_state": {"method": "r²SCAN", "program": "dft", "energy_above_hull_meV_per_atom": 98, "magnetic_order": "antiferromagnetic"}, "notes_on_the_results": {"notes": ["In the calculated order, spins are parallel out to 4.62 Å, and opposed in all of the Ti–Ti pairs at 5.35 Å and in all at 5.61 Å. The real crystal's pattern can be another.", "It isn't an altermagnet, since a translation takes one spin's atoms to the other's, which makes the two spins' bands the same at every k-point. None of the orders that were searched is one.", "The remaining notes are on the crystal's structure and ground state.", "Only some starts reach its moments, and DFT often gives such a metal moments that the real one lacks, so this one's may not be real."]}}